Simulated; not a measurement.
{"formula": "GaBi", "space_group": "P4/nmm", "property": "plasma frequency and Fermi velocity", "method": {"name": "r²SCAN+rVV10", "program": "The DFT code and BoltzTraP2 26.3.1", "known_error": "In our tests on 28 metals, its plasma frequencies missed the measured ones by 13% in the median and were mostly too high, most of all in the magnets Fe and FeSn, at 1.7 and 2.6 times the measured."}, "notes": ["BoltzTraP2 interpolated the bands from 450 irreducible k-points. The sums over the Fermi surface are at 300 K, without spin–orbit coupling. The plasma frequency is Drude's, unscreened. All electrons are taken to have one mean free path λ, which isn't calculated. Correlations that make electrons heavier are left out."], "caution": "The crystal's structure or ground state is in some doubt; see the notes after the results.", "structure": {"origin_choice": 2, "cell": {"a": 3.911, "c": 6.815}, "sites": [["Ga", "2c", 0.25, 0.25, 0.1306], ["Bi", "2c", 0.25, 0.25, 0.7106]], "relaxed_in": "r²SCAN+rVV10", "starting_structure": "a calculated one from the Alexandria database"}, "values": {"plasma_frequency_eV": 7.56, "rms_fermi_velocity_1e5_m_per_s": 11.1, "resistivity_times_mean_free_path_1e-16_ohm_m2": 10.5, "lowest_plasma_frequency_eV": 3.42, "highest_plasma_frequency_eV": 8.94, "resistivity_times_mean_free_path_along_best_axis_1e-16_ohm_m2": 7.94, "resistivity_times_mean_free_path_along_worst_axis_1e-16_ohm_m2": 29.0}, "ground_state": {"method": "r²SCAN+rVV10", "program": "dft", "energy_above_hull_meV_per_atom": 133, "magnetic_order": "none"}, "notes_on_the_results": {"notes": ["The plasma frequency is 8.94 eV in the ab plane and 3.42 along c, with a root mean square of 7.56. On their own k-mesh, these sums have 0.46 states per eV and atom at the Fermi level.", "The resistivity times λ is 7.94 × 10⁻¹⁶ Ω m² in the ab plane and 29.0 along c, with a harmonic mean of 10.5.", "The remaining notes are on the crystal's structure and ground state.", "The crystal's relaxation began in space group Pmmn with 4 atoms in the primitive cell, and ended within 0.03 Å of the higher symmetry of space group P4/nmm.", "Another structure of this formula, one from the Materials Project in space group F-43m, lies 129 meV per atom below the crystal."]}, "run_times": {"this_property": ["r²SCAN+rVV10 single point with band energies, 4 runs (4 atoms, 392 k-points): from 8 s (bands at 192 k-points) to 16 s (bands at 320 k-points) on 4 vCPUs (Intel Xeon), summing to 48 s.", "r²SCAN+rVV10 single point with band energies (4 atoms, 392 k-points, bands at 450 k-points): 6 s on 16 vCPUs (Intel Xeon).", "BoltzTraP2, band interpolation and Boltzmann transport, 3 runs (4 atoms, 4 bands): from 8 s (192 irreducible k-points) to 14 s (450 irreducible k-points) on 4 vCPUs (AMD EPYC), summing to 31 s.", "Together these used 6.9 vCPU-minutes."]}}